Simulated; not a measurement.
{"formula": "BaMgZnO3", "space_group": "Cmcm", "property": "effective masses", "method": {"name": "r²SCAN without spin–orbit coupling or phonons, as the bare bands' conductivity masses, averaged over each edge's carriers at 300 K", "program": "The DFT code and BoltzTraP2 26.3.1", "known_error": "In our tests against HSE06 with spin–orbit coupling, r²SCAN's mean masses were 8% off for the electrons of 12 semiconductors and 13% off for the holes of nine, which were mostly too light."}, "notes": ["A carrier's mass is the harmonic mean over directions.", "The distance to the next band is the least at one k-point, among the states within 0.1 eV of the edge.", "Values are capped at 50 mₑ. A heavier mass is only rough, and the interpolation's noise can make it far too light.", "Coordinates of k are in the reciprocal axes of the conventional cell.", "The remaining notes are on the crystal's structure and ground state.", "The gap in r²SCAN is typically 20 to 30% too narrow, by our tests."], "structure": {"cell": {"a": 5.556, "b": 10.366, "c": 5.567}, "sites": [["Ba", "4c", 0, 0.2387, 0.25], ["Mg", "4c", 0, 0.555, 0.25], ["Zn", "4c", 0, 0.9366, 0.25], ["O", "4c", 0, 0.7462, 0.25], ["O", "8e", 0.2512, 0, 0]], "relaxed_in": "r²SCAN", "starting_structure": "a calculated one from the Alexandria database"}, "values": {"electron_mass_mₑ": 0.35, "electron_masses_by_direction_mₑ": {"along b": 0.31, "along a": 0.37, "along c": 0.38}, "electron_density_of_states_mass_mₑ": 0.35, "effective_density_of_conduction_states_at_300_K_per_cm3": 5.1e+18, "conduction_bottom_at": "Γ", "distance_to_the_next_conduction_band_eV": 0.81, "hole_mass_mₑ": 1.4, "hole_masses_by_direction_mₑ": {"along c": 0.56, "along a": 2.9, "along b": "over 50"}, "hole_density_of_states_mass_mₑ": 3.6, "effective_density_of_valence_states_at_300_K_per_cm3": 1.7e+20, "valence_top_at": "zone-boundary point k = (0, 1, 0)", "distance_to_the_next_valence_band_eV": 0.05}, "ground_state": {"method": "r²SCAN", "program": "dft", "energy_above_hull_meV_per_atom": 80, "magnetic_order": "none"}, "notes_on_the_results": {"notes": ["Holes, whose edge lies at the zone-boundary point k = (0, 1, 0): 0.56 mₑ along c, 2.94 along a and 130 along b, with a harmonic mean of 1.42. Their density-of-states mass, with all bands and valleys, is 3.60 mₑ. At the edge's own wavevector, the next band lies 0.14 eV lower. Among the states within 0.1 eV of the edge, that vertical distance falls to about 0.05 eV."]}, "run_times": {"this_property": ["r²SCAN single point with band energies, 2 runs (12 atoms, 72 k-points): 12 s (bands at 55 k-points) and 15 s (bands at 70 k-points) on 4 vCPUs (AMD EPYC).", "r²SCAN single point with band energies, 4 runs (12 atoms, 72 k-points): from 8 s (bands at 250 k-points) to 11 s (bands at 320 k-points) on 16 vCPUs (AMD EPYC), summing to 37 s.", "BoltzTraP2, band interpolation and Boltzmann transport (12 atoms, 3 bands, 619 irreducible k-points): 25 s on 4 vCPUs (AMD EPYC).", "Together these used 13 vCPU-minutes."]}}